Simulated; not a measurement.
{"formula": "Cu2MoO4", "space_group": "Fddd", "property": "point defect", "of": {"defect": "Ta on Mo's site"}, "method": {"name": "HSE06 supercell at one k-point, with the atoms held where r²SCAN left them after a search in PBEsol, and corrected for its size", "program": "VASP 6.6.1, with our DFT code for the band gap and the permittivities, and pydefect 0.10.1 for the correction"}, "notes": ["Charges from +1 to −1 were calculated, in a supercell of 70 atoms whose images lie 9.9 Å apart. There, at one mean-value k-point, away from Γ, VASP relaxed nine defect structures with PBEsol, and then, with r²SCAN, the best at each charge that the defect held. A relaxation stops, often at its first step in the second functional, once it is predicted to gain under 4 meV more in the first or 8 meV in the second, and that gain is counted. One that runs out of steps may have up to 50 meV left. The size correction (after Kumagai and Oba) uses a static permittivity of 7.4 to 9.7 by axis.", "Where Ta has a partly filled d or f shell, its levels are less sure, since its structures and spins come from semilocal functionals, and a hybrid too can misplace such a shell.", "Only the nearest neighbours are listed, so longer bonds may be left out.", "In such a compound of Mo, HSE06's gap may be too wide as well as too narrow, and the levels' depths err with it.", "The remaining notes are on the crystal's structure and ground state.", "r²SCAN binds monovalent Cu in oxides too weakly against divalent Cu and the metal, by about 0.1 eV for each Cu atom in our test against measurement. So it makes Cu₂O unstable against CuO and Cu, though the real one is stable.", "r²SCAN puts Cu's and Ag's filled d levels too high, so such a compound's gap is typically 0.8 to 1.5 eV too narrow, and can close."], "caution": "Some of these results are doubtful; see the notes after them.", "structure": {"origin_choice": 2, "cell": {"a": 8.917, "b": 9.26, "c": 9.949}, "sites": [["Cu", "16g", 0.125, 0.125, 0.4927], ["Mo", "8a", 0.125, 0.125, 0.125], ["O", "32h", -0.0133, 0.267, 0.4833]], "relaxed_in": "r²SCAN", "starting_structure": "a calculated one from the Open Quantum Materials Database"}, "values": {"host_band_gap_eV": 2.54, "stable_charges": [0, -1], "transition_levels": [{"charges": "0/-1", "above_valence_band_eV": 0.45, "below_conduction_band_eV": 2.09}]}, "ground_state": {"method": "r²SCAN", "program": "our DFT code", "energy_above_hull_meV_per_atom": 52, "magnetic_order": "none"}, "notes_on_the_results": {"notes": ["VASP then ran HSE06 on three of the defect's structures and on the perfect cell, with the atoms held. Those are the states that were stable in r²SCAN or might become so, with any other spin that lay lowest in PBEsol but that neither of the two could hold, and the hybrid hasn't tested any other charge. The valence-band top is the perfect cell's highest level, moved by r²SCAN's step from its k-point to the true top, and the gap of 2.5 eV is HSE06's by our DFT code.", "As the Fermi level rises through the gap, the defect's charge goes from 0 to −1. (0/−1) lies 0.45 eV above the valence-band top and 2.09 eV below the conduction-band bottom. No positive state was found to be stable in the gap.", "Counting from the valence-band top, the study from r²SCAN's energies, in the same gap, has (0/−1) at 0.14 eV.", "At a charge of −1, it has 4 O at 1.85 Å, where Mo had 4 O at 1.78 Å. At a charge of 0, with one unpaired electron and 66% of the atoms' spin on two Cu, it has 4 O at 1.82 to 1.89 Å, where Mo had 4 O at 1.78 Å.", "At a charge of 0, HSE06 leaves a force of 0.9 eV/Å, net of any in the perfect cell, on an atom, so that state might gain up to some tenths of an eV by relaxing.", "The remaining notes are on the crystal's structure and ground state.", "The crystal's relaxation moved far from the starting structure."], "on_the_method": {"known_error": "Only two deep acceptors' levels were checked, which were 0.06 and 0.13 eV deeper than measured."}}, "run_times": {"this_property": ["Our DFT code, r²SCAN single point (14 atoms, 4×4×4 k-mesh): 17 s on 4 vCPUs (Intel Xeon Platinum 8259CL).", "Our DFT code, HSE06 single point with band energies (14 atoms, 4×4×4 k-mesh, bands at 2 k-points): 68 s on 16 vCPUs (AMD EPYC).", "Our DFT code, r²SCAN single point with band energies (14 atoms, 5×5×5 k-mesh, bands at 4 k-points): 36 s on 4 vCPUs (AMD EPYC 7R43).", "Our DFT code, r²SCAN DFPT Γ-point phonons, permittivity and Born charges with their ground state (14 atoms, 75 k-points, further k-points of its own for the field's response): 2.5 min on 4 vCPUs (Intel Xeon 6975P-C).", "pydefect, finite-size charge corrections, 11 runs: 2 to 3 s each on 4 vCPUs, summing to 29 s.", "Its runs, timed or not, include those on the perfect crystal, and the semilocal search for the defect's structures."]}}